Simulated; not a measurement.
{"material": "amorphous SiO₂/largely crystalline HfO₂ with an oxide layer of 50% Ba and 50% Nb", "family": "dipole layers between amorphous silica and largely crystalline hafnia", "design": {"dopant": "Ba", "codopant": "Nb", "share": 50}, "added_cations_1e14_per_cm2": {"Ba": 3.63, "Nb": 3.63}, "method": "Learned potentials made this structure. NEP89 quenched the two films, and PET-MAD relaxed them, and then, with every mass set to 25 u, melted the middle of the stack at 5000 K, held it at 3200 K for 4.5 ps, cooled it to 1400 K in 9 ps and then to 100 K, and relaxed it. r²SCAN at 500 eV (PAW, Γ point, dipole correction) then relaxed it for up to 12 steps, towards 0.12 eV/Å. Atoms tagged 0 stayed where the potentials put them, and those tagged 2 moved as one body. The undoped stacks' and crystalline oxides' values were calculated beforehand in the DFT code, with the same PAW files. A threshold shift is the vacuum step of a blank, which is the same stack with a layer of HfO₂, less this stack's.", "check_against_measurements": "This method missed its check: for six elements, differences between mean shifts were 0.32 V off, where 0.25 was allowed and predicting no change gives 0.44. That supports a large change's direction, and not its size. The other quantities are unchecked. No measured shift was compared for Ba. No measured shift was compared for Nb.", "limits": "There is no silicon channel, gate metal or fixed charge, and the layer was put at the interface by hand. The potentials have no explicit long-range electrostatics. PET-MAD's energies favour large dipoles more than r²SCAN's do, so it probably exaggerates differences between layers. The slab's free faces can set its gap. The melt's height is fixed by an assumed volume for each oxide, which the added thickness mostly repeats.", "note": "This is one small glass. Its step scatters from glass to glass by 0.6 to 1.2 V, depending on the layer, so only the mean of many is a prediction. A state's shares are as the DFT code divides it among the atoms, and another division would give other shares.", "zero_of_the_shifts": "The blank only adds HfO₂ to HfO₂, which should shift nothing, yet its vacuum step lies 0.26 ± 0.05 V from that of the stack with no layer, for an unknown cause. So the zero of these shifts is unsure by about that much, and those from the blank were mostly more negative than the measured ones.", "threshold_shift_of_all_cells_V": {"mean": -0.804, "standard_error": 0.074, "cells": 128, "mean_from_the_stack_with_no_layer": -0.539}, "r2SCAN": {"vacuum_step_hafnia_less_silica_eV": 0.006, "slab_gap_eV": 2.579, "highest_filled_state_shares": {"Si": 0.0, "O": 0.95, "Hf": 0.05, "Nb": 0.0, "Ba": 0.0}, "lowest_empty_state_shares": {"Si": 0.03, "O": 0.32, "Hf": 0.0, "Nb": 0.65, "Ba": 0.01}, "threshold_shift_V": -1.399, "largest_force_left_eV_per_angstrom": 0.128, "dopants": {"Ba": {"effective_coordination_number": 5.45, "oxygen_bond_angstrom": 2.746, "share_of_its_oxygens_on_Si": 0.26, "share_of_its_oxygens_on_Hf": 0.74}, "Nb": {"effective_coordination_number": 4.44, "oxygen_bond_angstrom": 1.906, "share_of_its_oxygens_on_Si": 0.3, "share_of_its_oxygens_on_Hf": 0.65}}, "Si_O_Si_bridges": 43, "oxygens_on_one_Si": 10, "O_O_bonds": 0}, "structure_from_the_learned_potentials": {"cell_angstrom": [10.5, 10.5, 30.0], "elements": "Si O O O O O O O O O Si Si O Si O O O O O Si O O Si Si Si O O Si O O O O O Si Si Si Si O O O Si O Si O O Si O Si O O O O O O O Si Si O O Si O Si Si O O Si O O O O O Si Hf Hf O Hf Hf O O O Hf O Hf O O O O O O O O O O O Hf Hf O O O O O O O O O O O Hf O O O Hf O Hf Hf O Hf O O Hf O Hf Hf O O Hf O O Hf O O Hf Hf O Hf O O O Hf O Hf O O Hf Nb Nb Nb O Ba O O O O O Ba O O O O Nb O O O Ba O Ba", "tags": "0100100000001111101000011001101000111101010101101010101100100110000111101112121222122222222111221122211212211212121112121222111221112121111212211111111111111111111111", "positions_angstrom": [[1.001, 0.464, 6.482], [0.906, 8.929, 9.996], [0.733, 9.462, 5.855], [10.414, 1.648, 6.14], [2.51, 9.86, 11.732], [9.079, 9.995, 8.819], [3.467, 5.588, 7.694], [7.79, 6.24, 5.494], [2.524, 7.428, 5.869], [0.857, 7.606, 7.807], [3.625, 1.691, 6.946], [9.263, 5.832, 6.077], [9.342, 2.006, 12.693], [3.708, 0.421, 11.964], [7.066, 3.183, 13.047], [9.203, 4.494, 11.889], [8.066, 6.8, 11.459], [1.061, 4.887, 8.044], [10.06, 10.064, 12.928], [0.24, 6.236, 8.437], [2.949, 3.075, 7.432], [9.174, 3.035, 8.174], [0.988, 7.881, 6.204], [8.917, 5.647, 10.727], [3.876, 3.211, 10.742], [4.939, 6.402, 5.546], [7.831, 2.153, 6.116], [0.077, 0.981, 12.32], [10.31, 6.18, 10.039], [4.55, 7.909, 7.626], [4.969, 2.428, 9.847], [6.599, 3.22, 8.174], [0.977, 0.293, 8.088], [2.572, 4.368, 8.306], [8.334, 3.074, 12.04], [0.142, 10.261, 9.4], [0.371, 8.83, 13.587], [7.389, 9.138, 10.705], [10.41, 6.859, 5.484], [5.691, 7.745, 12.401], [3.802, 6.824, 6.661], [7.905, 2.555, 10.554], [9.294, 2.764, 6.55], [7.967, 4.916, 9.664], [5.089, 1.95, 6.278], [6.761, 7.732, 11.182], [2.72, 3.92, 9.842], [7.906, 3.385, 9.151], [3.316, 2.045, 11.727], [3.947, 0.714, 8.179], [4.678, 3.123, 14.467], [9.305, 6.053, 7.701], [0.134, 0.825, 10.669], [6.349, 5.993, 7.656], [1.342, 1.461, 13.176], [6.057, 3.957, 14.127], [7.565, 9.588, 9.15], [6.233, 4.165, 5.719], [9.865, 7.858, 14.336], [6.339, 5.727, 6.049], [6.504, 0.295, 8.924], [5.051, 0.855, 9.384], [1.924, 8.448, 11.192], [2.498, 0.951, 6.034], [7.126, 8.416, 8.131], [6.422, 2.822, 6.587], [9.533, 4.225, 5.824], [3.081, 7.308, 11.014], [5.82, 7.118, 9.973], [4.142, 0.43, 13.502], [4.722, 0.034, 10.747], [5.906, 7.376, 8.361], [1.697, 3.262, 20.229], [9.905, 0.747, 18.031], [5.752, 5.446, 13.604], [8.673, 6.99, 24.087], [5.116, 3.033, 20.378], [1.669, 8.244, 22.503], [0.755, 7.703, 16.726], [1.673, 0.269, 22.698], [3.422, 9.656, 22.986], [5.172, 8.244, 22.505], [2.889, 1.899, 14.423], [10.425, 5.84, 24.511], [3.422, 3.033, 24.458], [8.672, 5.517, 22.701], [10.422, 8.28, 24.46], [5.17, 2.993, 22.501], [6.918, 3.032, 24.457], [6.922, 8.282, 24.462], [3.423, 0.593, 24.511], [7.374, 8.665, 15.991], [3.349, 9.387, 20.856], [9.194, 6.359, 17.776], [3.422, 4.405, 22.986], [10.422, 9.654, 22.989], [7.044, 9.384, 20.762], [8.51, 5.849, 15.323], [10.423, 3.031, 24.456], [6.921, 0.592, 24.516], [1.673, 2.994, 22.502], [3.34, 2.988, 17.218], [10.465, 4.247, 20.806], [3.423, 5.842, 24.514], [3.217, 6.41, 13.597], [8.671, 8.244, 22.505], [5.174, 0.268, 22.697], [8.976, 7.591, 16.131], [1.657, 4.505, 18.644], [5.171, 5.519, 22.698], [3.439, 4.196, 20.847], [6.922, 9.655, 22.991], [10.421, 9.588, 20.933], [1.674, 6.989, 24.085], [3.808, 0.849, 17.752], [7.711, 6.705, 20.105], [8.854, 8.314, 20.399], [8.671, 0.268, 22.702], [0.005, 7.136, 19.963], [5.173, 1.74, 24.085], [8.38, 3.978, 18.576], [8.672, 1.74, 24.086], [5.172, 6.99, 24.087], [6.92, 5.843, 24.511], [3.352, 9.41, 16.871], [1.645, 8.744, 20.222], [5.266, 1.496, 16.666], [10.423, 0.592, 24.512], [1.673, 1.741, 24.085], [0.822, 2.066, 18.78], [0.344, 4.955, 16.548], [0.803, 6.319, 18.284], [6.921, 4.405, 22.986], [6.483, 1.54, 20.313], [10.423, 4.405, 22.986], [10.137, 10.237, 16.358], [9.838, 2.541, 16.61], [1.188, 9.926, 18.464], [8.525, 4.912, 20.238], [1.675, 5.519, 22.695], [8.835, 4.447, 16.739], [3.418, 8.283, 24.457], [8.671, 2.994, 22.503], [1.293, 3.213, 16.921], [4.338, 6.278, 12.262], [6.927, 0.141, 19.25], [5.05, 3.702, 16.826], [6.788, 4.273, 20.917], [7.481, 0.778, 15.379], [4.439, 4.5, 11.535], [3.596, 1.86, 19.578], [1.863, 3.491, 14.963], [0.972, 7.871, 12.394], [7.904, 1.174, 17.924], [5.071, 7.718, 15.437], [4.678, 5.426, 16.487], [2.2, 1.064, 16.195], [5.344, 10.049, 18.527], [6.843, 3.74, 15.627], [1.514, 9.446, 16.524], [5.58, 3.841, 18.574], [1.575, 9.274, 14.578], [2.406, 7.315, 19.021], [0.576, 5.454, 13.895], [8.761, 9.63, 18.868], [5.004, 7.385, 20.107]]}, "structure_after_r2SCAN": {"cell_angstrom": [10.5, 10.5, 30.0], "elements": "Si O O O O O O O O O Si Si O Si O O O O O Si O O Si Si Si O O Si O O O O O Si Si Si Si O O O Si O Si O O Si O Si O O O O O O O Si Si O O Si O Si Si O O Si O O O O O Si Hf Hf O Hf Hf O O O Hf O Hf O O O O O O O O O O O Hf Hf O O O O O O O O O O O Hf O O O Hf O Hf Hf O Hf O O Hf O Hf Hf O O Hf O O Hf O O Hf Hf O Hf O O O Hf O Hf O O Hf Nb Nb Nb O Ba O O O O O Ba O O O O Nb O O O Ba O Ba", "tags": "0100100000001111101000011001101000111101010101101010101100100110000111101112121222122222222111221122211212211212121112121222111221112121111212211111111111111111111111", "positions_angstrom": [[1.001, 0.464, 6.482], [0.866, 8.932, 9.954], [0.733, 9.462, 5.855], [10.414, 1.648, 6.14], [2.487, 9.788, 11.691], [9.079, 9.995, 8.819], [3.467, 5.588, 7.694], [7.79, 6.24, 5.494], [2.524, 7.428, 5.869], [0.857, 7.606, 7.807], [3.625, 1.691, 6.946], [9.263, 5.832, 6.077], [9.339, 2.027, 12.666], [3.606, 0.426, 11.912], [6.984, 3.174, 13.001], [9.146, 4.497, 11.871], [8.025, 6.804, 11.43], [1.061, 4.887, 8.044], [9.925, 10.024, 12.731], [0.24, 6.236, 8.437], [2.949, 3.075, 7.432], [9.174, 3.035, 8.174], [0.988, 7.881, 6.204], [8.885, 5.653, 10.715], [3.848, 3.193, 10.706], [4.939, 6.402, 5.546], [7.831, 2.153, 6.116], [0.048, 0.96, 12.285], [10.287, 6.175, 10.03], [4.55, 7.909, 7.626], [4.972, 2.43, 9.83], [6.599, 3.22, 8.174], [0.977, 0.293, 8.088], [2.572, 4.368, 8.306], [8.297, 3.07, 12.034], [0.132, 10.28, 9.397], [0.145, 8.748, 13.409], [7.358, 9.146, 10.702], [10.41, 6.859, 5.484], [5.617, 7.771, 12.359], [3.802, 6.824, 6.661], [7.885, 2.549, 10.541], [9.294, 2.764, 6.55], [7.95, 4.92, 9.639], [5.089, 1.95, 6.278], [6.725, 7.743, 11.181], [2.688, 3.924, 9.831], [7.906, 3.385, 9.151], [3.203, 2.012, 11.591], [3.947, 0.714, 8.179], [4.453, 3.251, 14.31], [9.305, 6.053, 7.701], [0.14, 0.874, 10.622], [6.349, 5.993, 7.656], [1.344, 1.288, 13.142], [5.908, 3.969, 14.01], [7.565, 9.588, 9.15], [6.233, 4.165, 5.719], [9.554, 7.788, 14.042], [6.339, 5.727, 6.049], [6.504, 0.295, 8.924], [5.048, 0.851, 9.392], [1.877, 8.406, 11.134], [2.498, 0.951, 6.034], [7.126, 8.416, 8.131], [6.422, 2.822, 6.587], [9.533, 4.225, 5.824], [3.025, 7.267, 10.92], [5.805, 7.111, 9.962], [4.077, 0.449, 13.439], [4.687, 0.033, 10.739], [5.906, 7.376, 8.361], [1.16, 3.099, 20.054], [9.402, 0.624, 17.82], [5.668, 5.475, 13.518], [8.129, 6.796, 23.877], [4.609, 2.839, 20.185], [1.125, 8.05, 22.293], [0.294, 7.529, 16.48], [1.128, 0.076, 22.488], [2.878, 9.462, 22.777], [4.627, 8.05, 22.295], [2.82, 1.787, 14.556], [9.881, 5.646, 24.301], [2.877, 2.839, 24.248], [8.128, 5.324, 22.491], [9.878, 8.086, 24.25], [4.626, 2.8, 22.292], [6.374, 2.838, 24.247], [6.377, 8.088, 24.252], [2.879, 0.399, 24.301], [6.974, 8.528, 15.675], [2.814, 9.199, 20.631], [8.718, 6.263, 17.444], [2.878, 4.211, 22.777], [9.878, 9.461, 22.779], [6.497, 9.181, 20.521], [8.226, 5.661, 14.972], [9.878, 2.838, 24.246], [6.377, 0.399, 24.306], [1.128, 2.801, 22.292], [2.946, 2.951, 16.973], [9.936, 4.072, 20.62], [2.878, 5.648, 24.304], [3.133, 6.397, 13.493], [8.127, 8.05, 22.295], [4.63, 0.075, 22.487], [8.57, 7.422, 15.771], [1.153, 4.339, 18.471], [4.627, 5.325, 22.488], [2.931, 4.019, 20.635], [6.377, 9.461, 22.781], [9.882, 9.392, 20.735], [1.129, 6.796, 23.875], [3.336, 0.7, 17.563], [7.203, 6.521, 19.85], [8.316, 8.147, 20.19], [8.127, 0.074, 22.492], [-0.542, 6.942, 19.744], [4.628, 1.546, 23.875], [7.986, 3.902, 18.353], [8.127, 1.546, 23.877], [4.627, 6.796, 23.877], [6.376, 5.649, 24.301], [2.842, 9.276, 16.83], [1.106, 8.542, 20.043], [4.493, 1.265, 16.068], [9.878, 0.399, 24.302], [1.129, 1.548, 23.875], [0.312, 1.899, 18.622], [-0.032, 4.812, 16.328], [0.3, 6.152, 18.08], [6.376, 4.212, 22.776], [5.981, 1.351, 20.175], [9.879, 4.212, 22.776], [9.685, 10.111, 16.149], [9.403, 2.413, 16.413], [0.602, 9.745, 18.313], [7.999, 4.732, 20.063], [1.13, 5.326, 22.485], [8.439, 4.33, 16.494], [2.874, 8.089, 24.247], [8.127, 2.8, 22.293], [0.858, 3.058, 16.749], [4.297, 6.275, 12.188], [6.466, 0.008, 19.052], [4.642, 3.693, 16.614], [6.226, 4.119, 20.686], [6.981, 0.607, 15.137], [4.42, 4.484, 11.483], [3.088, 1.705, 19.349], [1.582, 3.324, 14.832], [0.876, 7.81, 12.278], [7.392, 1.056, 17.696], [4.595, 7.794, 15.406], [4.382, 5.455, 16.532], [1.709, 0.946, 16.172], [4.941, 9.986, 18.173], [6.531, 3.676, 15.554], [1.009, 9.296, 16.417], [5.205, 3.426, 18.318], [1.291, 9.143, 14.482], [1.884, 7.149, 18.797], [0.52, 5.396, 13.828], [8.259, 9.524, 18.686], [4.484, 7.149, 19.94]]}, "run_times": ["melt and quench of 2 cells with the learned potential PET-MAD, 64 runs (166 atoms): 2,887 to 5,037 s each on 4 vCPUs (AMD EPYC, Intel Xeon).", "r²SCAN relaxation, 128 runs (166 atoms): 111 to 1,310 s each on 16 vCPUs (AMD EPYC, Intel Xeon).", "HSE06 single point, 4 runs (166 atoms): 377 to 458 s each on 16 vCPUs (AMD EPYC)."]}